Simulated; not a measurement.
{"formula": "Ag2Ni2AsO6", "space_group": "C2/m", "property": "relaxed structure and formation energy", "method": {"name": "r²SCAN", "program": "dft", "known_error": "On oxides and halides in our tests, it missed measured formation enthalpies by 0.07 eV per atom and volumes by 1% on average. Its competing phases and elements may have used any of our builds. Put on one zero, their energies agreed within 0.13 meV per atom in nine of ten, but about one magnetic run in fifty ended in another state."}, "notes": ["A learned potential took the relaxation's first steps, and DFT finished it. No distortion of lower symmetry was looked for, except any that an order of spins or orbitals brings, so the crystal may be unstable against one.", "The hull is built from a list of measured and predicted phases of these elements, in the same method. Most of those were relaxed by a learned potential and then loosely by DFT, which in a few left the potential's cell as it was.", "In our tests the cohesive energies of 22 transition metals missed by 0.4 eV per atom on average, and a compound carries its elements' errors in proportion.", "The states at the Fermi level are averaged over about 0.1 eV.", "A label such as O1 counts that element's sites, in the structure's order.", "Our list of phases has no other structure of this formula, so none was compared.", "Without a U, r²SCAN can turn an insulating oxide or halide with moments into a metal.", "r²SCAN can give a metal moments that are too large, or that the real one lacks, and can choose the wrong order."], "caution": "Some of these results are doubtful; see the notes after them.", "values": {"formation_energy_eV_per_atom": -0.961, "energy_above_hull_meV_per_atom": 35, "cohesive_energy_eV_per_atom": 4.14, "band_gap_eV": 0.0, "states_at_fermi_level_per_eV_per_atom": 0.35, "unenhanced_sommerfeld_coefficient_mJ_per_K2_per_mol_of_atoms": 0.84, "density_g_per_cm3": 6.22, "volume_Å3_per_atom": 12.24, "magnetic_order": "ferromagnetic", "kind_of_order_is_decided_in_this_method": false, "net_moment_μB_per_formula_unit": 3.0, "dimensions_of_bonding": 3, "is_polar": false, "nearest_neighbours_Å": {"As–O": 1.8, "Ni–O": 1.96, "Ag–O": 2.1}, "neighbours": {"Ag": "2 O at 2.10 Å (178° apart) and 3 Ag (1 at 2.84 and 2 at 2.95 Å)", "Ni": "6 O (2 at 1.96, 2 at 2.01 and 2 at 2.04 Å) [NiO₆ octahedron, angles 77 to 99°]", "As": "6 O (2 at 1.80 and 4 at 1.88 Å) [AsO₆ octahedron, angles 86 to 94°]", "O1": "1 As at 1.80 Å and 2 Ni at 2.01 Å", "O2": "1 As at 1.88 Å, 2 Ni at 1.96 and 2.04 Å and 1 Ag at 2.10 Å"}, "shortest_distances_of_other_pairs_Å": {"Ni–Ni": 2.88, "Ag–Ni": 3.47}, "lowest_mixture_of_other_formulas": [{"formula": "Ni3(AsO4)2", "space_group": "Cmce", "share_of_atoms": 0.394, "formation_energy_eV_per_atom": -1.318, "structure_is_from": "the Materials Project"}, {"formula": "AgNiO2", "space_group": "C2/m", "share_of_atoms": 0.364, "formation_energy_eV_per_atom": -0.806, "structure_is_from": "the Materials Project"}, {"formula": "Ag3AsO4", "space_group": "C2/c", "share_of_atoms": 0.242, "formation_energy_eV_per_atom": -0.757, "structure_is_by_analogy": true}], "energy_above_that_mixture_meV_per_atom": 35}, "structure": {"cell": {"a": 4.974, "b": 8.836, "c": 6.19, "beta": 98.28}, "sites": [["Ag", "4g", 0, 0.1605, 0], ["Ni", "4h", 0, 0.3369, 0.5], ["As", "2c", 0, 0, 0.5], ["O", "4i", 0.331, 0, 0.6622], ["O", "8j", 0.1309, 0.156, 0.3375]], "relaxed_in": "r²SCAN", "before_relaxation": {"source": "a calculated one from the Alexandria database", "space_group": "C2/m", "cell": {"a": 5.134, "b": 8.982, "c": 6.083, "beta": 93.03}, "sites": [["Ag", "4g", 0, 0.1588, 0], ["Ni", "4h", 0, 0.3363, 0.5], ["As", "2c", 0, 0, 0.5], ["O", "4i", 0.3092, 0, 0.6653], ["O", "8j", 0.1424, 0.1553, 0.3311]]}}, "notes_on_the_results": {"notes": ["Another state ties with parallel spins, which are shown by convention.", "Through its 6 O, Ni shares edges with 3 Ni and 3 As. Through its 6 O, As shares edges with 6 Ni. That count leaves out Ag.", "The formation energy is relative to fcc Ag, ferromagnetic fcc Ni, black As (not its usual form) and O₂ molecules.", "The magnetic order is undecided, since the lowest states are too close to rank with confidence.", "Its Fermi level lies about 0.3 eV below a gap of about 1.1 eV, with 1 hole between them for every 11 atoms."]}, "run_times": {"relaxation_and_ground_state": ["The learned potential PET-OMat, first guess at the structure, which DFT may not use (11 atoms): 11 s on 4 vCPUs (AMD EPYC).", "r²SCAN single point, 12 runs: from 10 s (11 atoms, 75 k-points, spin-polarised) to 56 s (11 atoms, 640 k-points, spin-polarised) on 4 vCPUs, summing to 6.6 min.", "r²SCAN single point, 9 runs (spin-polarised): from 9 s (11 atoms, 240 k-points, light settings) to 44 s (44 atoms, 60 k-points, light settings) on 16 vCPUs (AMD EPYC), summing to 2.8 min.", "r²SCAN relaxation (11 atoms, 300 k-points, spin-polarised, 11 steps): 49 s on 16 vCPUs (Intel Xeon).", "r²SCAN relaxation (22 atoms, 320 k-points, spin-polarised, 7 steps): 6 s on one H100 GPU.", "r²SCAN single point with band energies (11 atoms, 640 k-points, bands at 492 k-points, spin-polarised): 4 s on one H100 GPU.", "r²SCAN single point with band energies, 2 runs (11 atoms, 640 k-points, spin-polarised): 30 s (bands at 15 k-points) and 48 s (bands at 17 k-points) on 4 vCPUs.", "Together these used 89 vCPU-minutes and 11 s of an H100."]}}